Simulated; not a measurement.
{"conductor": "NiSi2 (fluorite)", "boundary": "Σ35 (513)[11-2] symmetric tilt boundary", "disorientation_deg": 34.0, "series": ["The resistance of grain boundaries in NiSi2 (fluorite): symmetric tilt about [11-2]", "The resistance of the Σ35 (513)[11-2] symmetric tilt boundary in cubic conductors"], "method": "Landauer transmission at zero bias between two semi-infinite perfect crystals, from plane-wave PAW DFT in our DFT code, in r²SCAN, PBEsol and LAK (the meta-GGA of Lebeda, Aschebrock and Kümmel), all on one structure. The junction's potential comes from a slab of 157 atoms, with about 15 Å or more of each crystal, k-points that span 38 Å or more, a Gaussian smearing of 0.1 eV and no search for lower electronic states. The program then solved that slab again with Fermi–Dirac occupations at 300 K, on k-points that it chose for an error of 1% in the resistance (324 inequivalent ones in r²SCAN, where the table of runs counts the first run's). Each crystal's potential comes from a bulk run of its own. The plane waves fade out smoothly around 480 eV in r²SCAN, 360 eV in PBEsol and 570 eV in LAK. The conductance per area, G, is averaged over the electrons' energies at 300 K, with the atoms at rest, and is summed over 1,159 inequivalent k-points in r²SCAN, which the program refined. With G₁ and G₂ the perfect crystals' ballistic conductances, the specific resistance is 1/G − (1/G₁ + 1/G₂)/2, a formula that takes the arriving electrons' directions to be randomised. 1 fΩ m² is 10⁻¹⁵ Ω m².", "structure_found_by": "The clean boundary is flat, ordered and at 0 K. 2,256 trials on interatomic potentials, ranked by the learned potential PET-MAD, proposed its forms, at the crystal's own composition. r²SCAN relaxed the best in a periodic bicrystal, whose boundaries are about 12 Å apart, and this is the lowest that ended soundly, or the simplest that ties with it. It was then set between two perfect crystals at r²SCAN's lattice, which were held at the offset of that bicrystal's grains, and r²SCAN relaxed the 18 Å between them again, in a slab with about 7 Å or more of each.", "tests": "On 15 ordered grain boundaries in 11 conductors, 25 Å of each crystal in the slab changed the resistance by at most 0.5%. Relaxing a region about 10 Å thicker around each of those boundaries changed its resistance by at most 2%. As a second code, SIESTA with TBtrans repeated 200 of our smaller ordered boundaries in PBEsol, on the same structures and by the same formula. Of those, 95 had a guest, and 183 were drawn at random. It gave no result on 2 more. Our DFT code's whole resistance differed from SIESTA's by a median 1.3%, and by at most 20%.", "lab_check": "We found no usable measurement of the resistance of a boundary or fault in such a compound. On elemental metals' clean boundaries this method missed its lab check, as in earlier studies, since real polycrystals resisted up to several times as much.", "doubts": ["Some of these results are doubtful; see the notes after them."], "results": {"r²SCAN": {"specific_resistance_fOhm_m2": 3.89, "conductance_per_fOhm_m2": 0.1747, "perfect_crystal's_ballistic_conductance_per_fOhm_m2": 0.544, "percent_of_channels_reflected": 67.9, "program's_estimate_of_the_k_sum's_error_in_the_conductance_percent": 0.8}, "PBEsol": {"specific_resistance_fOhm_m2": 3.47, "conductance_per_fOhm_m2": 0.1928, "perfect_crystal's_ballistic_conductance_per_fOhm_m2": 0.581, "percent_of_channels_reflected": 66.8, "program's_estimate_of_the_k_sum's_error_in_the_conductance_percent": 0.7}, "LAK": {"specific_resistance_fOhm_m2": 4.21, "conductance_per_fOhm_m2": 0.1636, "perfect_crystal's_ballistic_conductance_per_fOhm_m2": 0.525, "percent_of_channels_reflected": 68.8, "program's_estimate_of_the_k_sum's_error_in_the_conductance_percent": 0.8}}, "range_across_methods_as_percent_of_their_mean": 19.2, "resistivity_that_one_such_boundary_across_a_line_every_10_nm_would_add_uOhm_cm": {"r²SCAN": 38.9, "PBEsol": 34.7, "LAK": 42.1}, "copper_calculated_likewise": {"boundary": "Σ5 (210)[001] symmetric tilt boundary", "specific_resistance_fOhm_m2": {"r²SCAN": 0.142, "PBEsol": 0.14, "LAK": 0.146}, "this_boundary's_over_that": {"r²SCAN": 27, "PBEsol": 25, "LAK": 29}}, "the_boundary": {"about": "In r²SCAN, for the clean boundary in the periodic bicrystal. A bond joins unlike atoms within 2.92 Å. An atom is disturbed if its neighbours lie, as a root mean square, over a tenth of the shortest bond from their places in either grain.", "lattice_constants_A": [5.386, 5.386, 5.386], "energy_J_m2": 0.939, "excess_volume_A3_per_A2": 0.23, "repeat's_area_A2": 42.9, "the_boundary's_plane_is": "no mirror or glide plane", "disturbed_atoms_per_nm2": 62.9, "net_bonds_missing_per_nm2": 14.0, "shortest_distances_A": {"bicrystal": {"Ni–Ni": 2.48, "Ni–Si": 2.19, "Si–Si": 2.31}, "bulk": {"Ni–Ni": 3.81, "Ni–Si": 2.33, "Si–Si": 2.69}}}, "its_electrons": {"method": "r²SCAN", "percent_reflected_at_0.15_eV_below_the_Fermi_level_at_it_and_0.15_eV_above": [69, 68, 67], "least_and_most_Bader_charge_e": {"between_the_crystals": {"Ni": [-1.04, -0.32], "Si": [0.19, 0.57]}, "in_the_lower_crystal": {"Si": 0.49, "Ni": -0.99}}}, "structure": {"repeat_in_the_plane_A": [[6.5966, 0.0, 0.0], [-1.0994, 6.5043, 0.0]], "lower_crystal": {"fills_the_heights_below_A": 2.937, "vectors_A": [[1.0994, -6.5043, 0.0], [6.5966, 0.0, 0.0], [3.2983, -1.6725, 0.9104]], "atoms_A": [["Ni", 1.959, 2.394, 3.961], ["Si", 1.959, 3.509, 6.01], ["Si", 1.959, 5.739, 10.107]]}, "atoms_between_A": [["Ni", 5.249, 4.066, 3.049], ["Si", -0.244, 2.031, 3.27], ["Si", 0.846, 4.448, 3.737], ["Ni", 1.949, 2.406, 3.977], ["Si", 3.047, 0.359, 4.185], ["Si", 4.152, 2.772, 4.643], ["Ni", 5.251, 0.729, 4.847], ["Si", 5.241, 5.189, 5.093], ["Si", 0.833, 1.125, 5.578], ["Ni", 0.821, 5.572, 5.78], ["Si", 1.937, 3.543, 6.018], ["Si", 3.04, 5.92, 6.419], ["Ni", 4.15, 3.891, 6.682], ["Si", 5.249, 1.866, 6.885], ["Si", -0.266, 4.313, 7.439], ["Ni", 0.824, 2.276, 7.626], ["Si", 1.919, 0.222, 7.81], ["Si", 3.029, 2.61, 8.287], ["Ni", 4.149, 0.532, 8.394], ["Si", 4.159, 5.018, 8.741], ["Si", 6.291, 1.035, 9.245], ["Ni", -0.268, 5.502, 9.445], ["Si", 0.781, 3.391, 9.75], ["Si", 1.967, 5.743, 10.037], ["Ni", 3.064, 3.748, 10.294], ["Si", 4.058, 1.616, 10.378], ["Si", 5.167, 4.345, 11.212], ["Ni", 6.11, 2.203, 11.269], ["Si", 0.64, 0.222, 11.464], ["Si", 2.831, 0.34, 12.19], ["Si", 2.299, 4.241, 12.368], ["Ni", 3.777, 2.417, 12.397], ["Si", 0.15, 3.574, 13.063], ["Ni", 5.527, 5.556, 13.295], ["Si", 5.699, 1.225, 13.417], ["Si", 3.452, 5.346, 14.089], ["Ni", 3.512, 0.872, 14.317], ["Si", 2.452, 2.876, 14.444], ["Si", 1.273, 0.399, 14.815], ["Ni", 0.22, 2.484, 15.117], ["Si", 5.683, 4.521, 15.311], ["Si", 4.623, 2.142, 15.844], ["Ni", 3.5, 4.166, 16.115], ["Si", 2.393, 6.215, 16.267], ["Si", 1.298, 3.767, 16.713], ["Ni", 0.202, 5.807, 16.929], ["Si", 0.216, 1.345, 17.129], ["Si", 4.614, 5.454, 17.642], ["Ni", 4.62, 0.984, 17.875], ["Si", 3.513, 3.017, 18.099], ["Si", 2.413, 0.598, 18.523], ["Ni", 1.31, 2.63, 18.761], ["Si", 0.218, 4.679, 18.965], ["Si", 5.723, 2.269, 19.453], ["Ni", 4.628, 4.312, 19.682], ["Si", 3.53, 6.353, 19.9], ["Si", 2.428, 3.931, 20.35], ["Ni", 1.33, 5.971, 20.564], ["Si", 1.328, 1.513, 20.807]], "upper_crystal": {"fills_the_heights_above_A": 21.032, "vectors_A": [[-1.0994, 6.5043, 0.0], [-6.5966, 0.0, 0.0], [-3.2983, 1.6725, 0.9104]], "atoms_A": [["Ni", 3.538, 4.111, 16.025], ["Si", 3.538, 2.996, 18.073], ["Si", 3.538, 0.766, 22.17]]}}, "notes_on_the_results": {"doubts": ["Few or none of the search's random starts led straight to this form, so a lower one may well exist."]}, "run_times": ["r²SCAN relaxation between two leads, in our DFT code (105 atoms): 11 s on one H200.", "r²SCAN transmission in our DFT code (157 atoms): 563 s on one H200.", "PBEsol transmission in our DFT code (157 atoms): 336 s on one H200.", "LAK transmission in our DFT code (157 atoms): 595 s on one H200."]}